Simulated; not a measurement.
{"formula": "LaMg4Ni", "space_group": "Pmma", "property": "relaxed structure and formation energy", "method": {"name": "r²SCAN", "program": "dft", "known_error": "On alloys and other crystals with few anions or none in our tests, it missed measured formation enthalpies by 0.05 eV per atom and volumes by 1.5% on average. Its competing phases and elements may have used one too. Put on one zero, their energies agreed within 0.13 meV per atom in nine of ten, but about one magnetic run in fifty ended in another state."}, "notes": ["A learned potential took the relaxation's first steps, and DFT finished it. No distortion of lower symmetry was looked for, except any that an order of spins or orbitals brings, so the crystal may be unstable against one.", "The hull is built from a list of measured and predicted phases of these elements, in the same method. Most of those were relaxed by a learned potential and then loosely by DFT, which in a few left the potential's cell as it was.", "In our tests the cohesive energies of 22 transition metals missed by 0.4 eV per atom on average, and a compound carries its elements' errors in proportion.", "The states at the Fermi level are averaged over about 0.1 eV.", "A label such as Mg1 counts that element's sites, in the structure's order.", "The formation energy is relative to double hcp La, hcp Mg and ferromagnetic fcc Ni.", "Our list of phases has no other structure of this formula, so none was compared."], "structure": {"cell": {"a": 8.43, "b": 4.426, "c": 7.334}, "sites": [["La", "2e", 0.25, 0, 0.4182], ["Mg", "2a", 0, 0, 0], ["Mg", "2f", 0.25, 0.5, 0.0439], ["Mg", "4j", 0.0644, 0.5, 0.7072], ["Ni", "2e", 0.25, 0, 0.785]], "relaxed_in": "r²SCAN", "before_relaxation": {"source": "a calculated one from the Alexandria database", "space_group": "Pmma", "cell": {"a": 8.591, "b": 4.324, "c": 7.403}, "sites": [["La", "2e", 0.25, 0, 0.4138], ["Mg", "2a", 0, 0, 0], ["Mg", "2f", 0.25, 0.5, 0.0443], ["Mg", "4j", 0.0632, 0.5, 0.7049], ["Ni", "2e", 0.25, 0, 0.7891]]}}, "values": {"formation_energy_eV_per_atom": -0.138, "energy_above_hull_meV_per_atom": 17, "cohesive_energy_eV_per_atom": 2.71, "band_gap_eV": 0.0, "states_at_fermi_level_per_eV_per_atom": 0.68, "unenhanced_sommerfeld_coefficient_mJ_per_K2_per_mol_of_atoms": 1.6, "density_g_per_cm3": 3.58, "volume_Å3_per_atom": 22.8, "magnetic_order": "none", "dimensions_of_bonding": 3, "is_polar": false, "nearest_neighbours_Å": {"Mg–Ni": 2.63, "La–Ni": 2.69}, "neighbours": {"La": "1 Ni at 2.69 Å and 10 Mg (4 at 3.44, 2 at 3.53 and 4 at 3.57 Å)", "Mg1": "2 Ni at 2.63 Å (180° apart) and 8 Mg (4 at 3.07 and 4 at 3.13 Å)", "Mg2": "2 Ni at 2.92 Å, 8 Mg (2 at 2.92, 4 at 3.07 and 2 at 3.22 Å) and 2 La at 3.53 Å [distorted cuboctahedron]", "Mg3": "2 Ni at 2.77 Å, 6 Mg at 2.92 to 3.23 Å and 4 La (2 at 3.44 and 2 at 3.57 Å)", "Ni": "8 Mg (2 at 2.63, 4 at 2.77 and 2 at 2.92 Å) and 1 La at 2.69 Å"}, "lowest_mixture_of_other_formulas": [{"formula": "LaMg2Ni", "space_group": "Cmcm", "share_of_atoms": 0.51, "formation_energy_eV_per_atom": -0.208, "structure_is_from": "the Materials Project"}, {"formula": "La2Mg17", "space_group": "P6_3/mmc", "share_of_atoms": 0.372, "formation_energy_eV_per_atom": -0.093, "structure_is_from": "the Materials Project"}, {"formula": "Mg2Ni", "space_group": "P6_222", "share_of_atoms": 0.118, "formation_energy_eV_per_atom": -0.123, "structure_is_from": "the Materials Project"}], "energy_above_that_mixture_meV_per_atom": 17}, "notes_on_the_results": {"notes": ["The relaxed crystal is itself among the listed phases, one from Alexandria.", "No lower state came from starting with parallel spins."]}, "run_times": {"relaxation_and_ground_state": ["The learned potential PET-OMat, first guess at the structure, which DFT may not use (12 atoms): 9 s on 4 vCPUs (AMD EPYC).", "r²SCAN single point, 4 runs (12 atoms): from 11 s (128 k-points, light settings) to 36 s (32 k-points, spin-polarised) on 4 vCPUs (AMD EPYC), summing to 92 s.", "r²SCAN single point (12 atoms, 320 k-points): 12 s on 16 vCPUs (AMD EPYC).", "r²SCAN relaxation (12 atoms, 144 k-points, 6 steps): 13 s on 16 vCPUs (AMD EPYC).", "r²SCAN single point with band energies (12 atoms, 168 k-points, bands at 170 k-points): 15 s on 16 vCPUs (AMD EPYC).", "Together these used 17 vCPU-minutes."]}}